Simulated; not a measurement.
{"formula": "C14H13ClHgN4O3", "space_group": "Cc", "property": "Bader charges", "method": {"name": "r²SCAN+rVV10, with Bader's analysis of the density", "program": "our DFT code", "known_error": "In our tests on over 100 crystals, our DFT code's and VASP's mean charges of an element differed by 0.01 e in the median, and by about 0.3 e at most, in perchlorates, where our DFT code's match a calculation with all the electrons."}, "notes": ["Sites are numbered by element in the order of the structure's list, and are given only where an element's atoms differ by 0.05 e or more.", "A Bader charge is not an oxidation state: in a salt it's usually smaller, and in an alloy it also counts how the atoms share the space.", "Our own script averages the atoms' charges, and gives any maximum of the density on a bond between two like atoms of a non-metal or metalloid to those atoms.", "The values leave out spin–orbit coupling."], "caution": "The crystal's structure or ground state is in some doubt; see the notes after the results.", "structure": {"cell": {"a": 13.448, "b": 15.379, "c": 7.541, "beta": 107.5}, "sites": [["Hg", "4a", -0.0036, 0.1363, -0.0073], ["C", "4a", 0.0607, 0.1435, 0.5141], ["C", "4a", 0.0796, 0.0541, 0.5264], ["C", "4a", 0.0993, 0.469, 0.2531], ["C", "4a", 0.1322, 0.1996, 0.4756], ["C", "4a", 0.1269, 0.444, 0.7451], ["C", "4a", 0.1619, 0.4017, 0.223], ["C", "4a", 0.1696, 0.0205, 0.49], ["C", "4a", 0.2226, 0.1666, 0.4474], ["C", "4a", 0.219, 0.4246, 0.7089], ["C", "4a", 0.241, 0.0775, 0.4519], ["C", "4a", 0.2535, 0.4215, 0.1853], ["C", "4a", 0.2589, 0.2025, 0.9682], ["C", "4a", 0.2705, 0.1054, 0.961], ["C", "4a", 0.2837, 0.4911, 0.6789], ["O", "4a", 0.1794, 0.067, 0.9951], ["O", "4a", 0.4489, 0.0092, 0.3169], ["O", "4a", 0.4847, 0.1284, 0.8179], ["N", "4a", 0.0049, 0.4484, 0.2978], ["N", "4a", 0.0108, 0.0044, 0.0674], ["N", "4a", 0.3713, 0.4642, 0.6347], ["N", "4a", 0.435, 0.4755, 0.1239], ["H", "4a", 0.0768, 0.3933, 0.769], ["H", "4a", 0.1162, 0.2687, 0.4683], ["H", "4a", 0.1364, 0.3352, 0.2246], ["H", "4a", 0.1888, 0.2248, 0.8622], ["H", "4a", 0.243, 0.3577, 0.702], ["H", "4a", 0.2554, 0.2228, 0.1047], ["H", "4a", 0.2805, 0.21, 0.4222], ["H", "4a", 0.2745, 0.084, 0.8254], ["H", "4a", 0.3007, 0.37, 0.1545], ["H", "4a", 0.3109, 0.0527, 0.427], ["H", "4a", 0.3268, 0.2329, 0.9431], ["H", "4a", 0.3398, 0.0822, 0.068], ["H", "4a", 0.4902, 0.3317, 0.0366], ["Cl", "4a", 0.4742, 0.2227, 0.3894]], "relaxed_in": "r²SCAN+rVV10", "starting_structure": "a measured one from the Crystallography Open Database"}, "values": {"mean_charges_e": {"Hg": 0.89, "C": 0.14, "O": -0.73, "N": -0.27, "H": 0.07, "Cl": -0.45}, "charges_of_unlike_sites_e": {"C1": -0.02, "C2": 0.4, "C3": 0.26, "C4": -0.04, "C5": 0.0, "C6": 0.01, "C7": 0.54, "C8": -0.04, "C9": -0.01, "C10": -0.01, "C11": -0.01, "C12": -0.01, "C13": 0.42, "C14": 0.44, "O1": -1.17, "O2": -0.52, "O3": -0.5, "N1": 0.32, "N2": -0.69, "N3": -0.64, "N4": -0.07, "H1": 0.13, "H2": 0.07, "H3": 0.11, "H4": 0.02, "H5": 0.07, "H6": 0.01, "H7": 0.07, "H8": 0.06, "H9": 0.07, "H10": 0.11, "H11": 0.03, "H12": 0.07, "H13": 0.08}, "mean_basin_volumes_Å3": {"Hg": 25.2, "C": 9.9, "O": 15.1, "N": 10.5, "H": 6.3, "Cl": 32.1}}, "ground_state": {"method": "r²SCAN+rVV10", "program": "our DFT code", "energy_above_hull_meV_per_atom": 384, "magnetic_order": "none"}, "notes_on_the_results": {"notes": ["The remaining notes are on the crystal's structure and ground state.", "In our tests on crystals of molecules, so narrow a gap in r²SCAN+rVV10 was typically 25 to 40% narrower than HSE06's, which may itself be too narrow."]}, "run_times": {"this_property": ["Our DFT code, r²SCAN+rVV10 single point with Bader charges (72 atoms, 60 k-points): 76 s on 16 vCPUs (Intel Xeon)."]}}